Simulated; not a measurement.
{"title": "On α-AlF₃(01-12) at its fivefold site, GeCl₄ hands one Cl to one Al atom, and leaves with one of the surface's halogen atoms", "sort": "barrier of a ligand exchange", "process": "A model of a step in thermal atomic layer etching. Materials and reagents are varied systematically, so this pair needn't be a known or workable etch.", "equation": "F* + GeCl₄ → Cl* + GeFCl₃", "notation": "A star marks what is bound to the surface. Each gas is the one written molecule, though some would condense or form dimers, as those of Al and Ga do strongly.", "surface": "α-AlF₃(01-12) at its fivefold site. The reacting atom is one of the top Al atoms, chosen for its low coordination. It starts with 5 F as neighbours, of which no F is terminal. Only paths that hand the ligand to that atom were searched.", "series": [{"series": "On fluorides and fluorinated surfaces, GeCl₄ hands one Cl to a metal atom, and leaves with one of the surface's halogen atoms", "what_changes": "the surface", "here": "α-AlF₃(01-12) at its fivefold site"}, {"series": "On surfaces of AlF₃, GeCl₄ hands one Cl to a metal atom, and leaves with one of the surface's halogen atoms", "what_changes": "the face or the site", "here": "α-AlF₃(01-12) at its fivefold site"}, {"series": "On the fivefold site of the (01-12) face of a trifluoride of corner-sharing octahedra, GeCl₄ hands one Cl to a metal atom, and leaves with one of the surface's halogen atoms", "what_changes": "the compound", "here": "AlF₃"}, {"series": "On α-AlF₃(01-12) at its fivefold site, a reagent hands one Cl to one Al atom, and leaves with one of the surface's halogen atoms", "what_changes": "the reagent", "here": "GeCl₄"}, {"series": "On α-AlF₃(01-12) at its fivefold site, MCl₄ hands one Cl to one Al atom, and leaves with one of the surface's halogen atoms", "what_changes": "the central atom M", "here": "Ge"}], "method": {"slab": "The slab was cut from the crystal, at r²SCAN+rVV10's lattice, as a stoichiometric and nonpolar one whose ending the learned potential PET-MAD chose. Both its sides were relaxed in r²SCAN+rVV10 before its lowest atoms were held. For this record DFT relaxed all but the 56 held atoms of the slab's 192 (Al₄₈F₁₄₄), in a periodic cell of 13.87 by 13.87 Å at 88° (1.92 nm²) that is 30 Å high.", "dft": "Plane-wave PAW DFT, with a cutoff of 570 eV (around which the plane waves fade out), the Γ point alone, Gaussian smearing of 0.02 eV and a dipole correction. Each gas is one molecule in a box, at the same cutoff. Structures were converged on r²SCAN+rVV10's own forces, to 0.03 eV/Å unless a doubt says otherwise, by our optimiser, in which a learned potential only chooses the next point. Each energy is then a single point with a search for lower electronic states, magnetic ones included. The values in HSE06-D3(BJ), rev-vdW-DF2, RPBE and ωB97M-V are such single points on r²SCAN+rVV10's structures, and not those methods' own minima or saddles. RPBE has no dispersion term, so can put a state that dispersion binds, as it does a large adsorbed molecule, far too high.", "search": "Paths were searched with the potential PET-MAD (PET-MAD-S 1.6, learned from r²SCAN without spin), with D3(BJ) added. From 64 choices of reacting atoms it relaxed 207 poses with the bonds half made, tried to climb from 38 of them to saddles, and drove the bonds from 20 other starts, and found 20 paths, repeats included. The choices were of these sorts: Ge goes to a terminal F that isn't bonded to that Al atom; Ge goes to a bridging F of the same Al atom; Ge goes to a bridging F that isn't bonded to that Al atom. 3 of the lowest paths were then tried in DFT. The record gives one that runs downhill from the gas if there is one, and otherwise the lowest, preferring those without side reactions. Each saddle has a negative curvature in DFT, and was followed down on both sides. A lower path, or another reaction altogether, may exist. Any barrier between the gas and the path's start wasn't searched for in DFT. Where a path's products lie above its saddle, it was ranked mostly by their energy in the potential. The potential also searched for deeper bound states, from about 30 starts in which the ligand had already passed.", "zero_point_terms": "They are harmonic, from the vibrations of 17 atoms at and around the reacting bonds, with all the others held.", "warnings": "The optimiser's points go through the program's interface for dynamics, which can warn of a trajectory's energy whenever the search jumps to an unrelated structure. A real change of electronic state at a given structure shows against its single point, and is then listed as a doubt."}, "known_errors": ["This sort missed our check against the temperatures at which chlorosilanes begin to exchange Cl for F on fluoride powders, which tests only an order. Over 14 cases, the path's highest point over the free reagent in r²SCAN+rVV10 put 16 of 22 like pairs (73%) in the measured order, where the mark was 75% and chance gives 50%. No other reagent or sort of surface was tested. Si(CH₃)₄, which doesn't react, lay above SiCl₄ on 5 of the 5 fluorides that have both values, where the mark was 5 of 6. No single step's measured barrier was found.", "A search with twice the effort and another seed led DFT to a highest saddle or a product over 0.1 eV lower in 8 of 28 repeated cases (by up to 1.19 eV), and to another sort of outcome in 3. On bare oxides alone, it found a lower one in 4 of 7. A finer k-mesh changed 14 cases' energies by 0.003 eV on average (0.4% of their mean size), and by at most 0.01.", "Molecules and crystals passed our check of the changes between like cases, against measured or tabulated enthalpies, which include the vibrations that these energies lack. r²SCAN+rVV10's mean errors, with their shares of the enthalpies' mean size, were 0.17 eV (5%) for 19 sublimations of halides, 0.10 eV (9%) for 13 gaseous dimers and adducts, 0.31 eV (33%) for 9 gas reactions that each exchange two to four F for Cl (half of it from InF₃ alone) and 0.33 eV (35%) for 4 reactions that form gaseous acetylacetonates. In the first two groups its values mostly lie above the enthalpies. On r²SCAN+rVV10's structures the four shares were 4, 8, 50 and 52% in HSE06-D3(BJ); 11, 10, 39 and 46% in rev-vdW-DF2; 43, 42, 41 and 53% in RPBE; 4, 5, 35 and 24% in ωB97M-V.", "Energies are electronic ones, extrapolated to no smearing, with no zero-point, thermal or entropy terms and no spin–orbit coupling. They hold for this slab and coverage, and the slab's size wasn't varied for this case."], "doubts": ["Some of these results are doubtful; see the notes after them."], "reacting_bonds": {"site_and_mechanism": "Ge goes to a terminal F that isn't bonded to that Al atom", "bonds_to_form": ["Cl196–Al16", "Ge193–F178"], "bonds_to_break": ["Ge193–Cl196"], "bonds_free_to_break_or_stay": ["F178–Al18"]}, "outcome": "One saddle was found on the path. This path's largest rise is from the path's start to the products apart. Off this path, a larger rise is the leaving molecule's desorption (with any later settling of the surface), after the exchange, from the most strongly bound state that a separate search found.", "values": [{"quantity": "barrier", "definition": "The energy of the saddle less that of the path's start.", "eV": {"r²SCAN+rVV10": 0.47, "HSE06-D3(BJ)": 0.5, "rev-vdW-DF2": 0.48, "RPBE": 0.59, "ωB97M-V": 0.51}, "agreement": "The slab's 4 methods with dispersion span 0.04 eV, or 9% of r²SCAN+rVV10's value.", "zero_point_term_to_add_eV": {"r²SCAN+rVV10": 0.0}}, {"quantity": "saddle's energy from the gas", "definition": "The energy of the saddle less that of the reactants apart. It's negative where the saddle lies below the gas's level.", "eV": {"r²SCAN+rVV10": -0.26, "HSE06-D3(BJ)": -0.16, "rev-vdW-DF2": -0.06, "RPBE": 0.93, "ωB97M-V": -0.2}, "agreement": "The slab's 4 methods with dispersion agree on the sign, and span 0.20 eV, or 77% of r²SCAN+rVV10's value. RPBE, without dispersion, has the opposite sign to r²SCAN+rVV10.", "zero_point_term_to_add_eV": {"r²SCAN+rVV10": 0.02}}, {"quantity": "reverse barrier", "definition": "The energy of the saddle less that of the path's end.", "eV": {"r²SCAN+rVV10": 0.11, "HSE06-D3(BJ)": 0.12, "rev-vdW-DF2": 0.04, "RPBE": 0.03, "ωB97M-V": 0.18}, "agreement": "The slab's 4 methods with dispersion span 0.14 eV, or 127% of r²SCAN+rVV10's value.", "zero_point_term_to_add_eV": {"r²SCAN+rVV10": -0.01}}, {"quantity": "largest rise", "definition": "Each method's own largest rise from one state to a later one, between the reactants and the products, among the path's states that it calculated. In r²SCAN+rVV10 it's from the path's start to the products apart.", "eV": {"r²SCAN+rVV10": 1.16, "HSE06-D3(BJ)": 1.09, "rev-vdW-DF2": 1.01, "RPBE": 0.93, "ωB97M-V": 1.12}, "agreement": "The slab's 4 methods with dispersion span 0.15 eV, or 13% of r²SCAN+rVV10's value.", "zero_point_term_to_add_eV": {"r²SCAN+rVV10": -0.03}}, {"quantity": "adsorption energy", "definition": "The energy of the path's start less that of the reactants apart. It's negative where the gas binds, before it reacts. Only places near the reacting sites were searched.", "eV": {"r²SCAN+rVV10": -0.73, "HSE06-D3(BJ)": -0.66, "rev-vdW-DF2": -0.54, "RPBE": 0.33, "ωB97M-V": -0.71}, "agreement": "The slab's 4 methods with dispersion agree on the sign, and span 0.19 eV, or 26% of r²SCAN+rVV10's value. RPBE, without dispersion, has the opposite sign to r²SCAN+rVV10.", "zero_point_term_to_add_eV": {"r²SCAN+rVV10": 0.02}}, {"quantity": "reaction energy", "definition": "The energy of the products apart less that of the reactants apart. It's negative where the step releases energy. The surface after was relaxed from this path's end, and may not be in its lowest form.", "eV": {"r²SCAN+rVV10": 0.43, "HSE06-D3(BJ)": 0.42, "rev-vdW-DF2": 0.46, "RPBE": 0.51, "ωB97M-V": 0.41}, "agreement": "The slab's 4 methods with dispersion agree on the sign, and span 0.05 eV, or 12% of r²SCAN+rVV10's value. RPBE, without dispersion, has the same sign as r²SCAN+rVV10.", "zero_point_term_to_add_eV": {"r²SCAN+rVV10": -0.01}}, {"quantity": "reaction energy before anything leaves", "definition": "The energy of the path's end less that of the reactants apart.", "eV": {"r²SCAN+rVV10": -0.37, "HSE06-D3(BJ)": -0.28, "rev-vdW-DF2": -0.1, "RPBE": 0.9, "ωB97M-V": -0.38}, "agreement": "The slab's 4 methods with dispersion agree on the sign, and span 0.28 eV, or 76% of r²SCAN+rVV10's value. RPBE, without dispersion, has the opposite sign to r²SCAN+rVV10.", "zero_point_term_to_add_eV": {"r²SCAN+rVV10": 0.02}}, {"quantity": "desorption energy of what leaves", "definition": "The energy of the products apart less that of the path's end. It includes the surface's relaxation afterwards, and no barrier to it was searched for.", "eV": {"r²SCAN+rVV10": 0.79, "HSE06-D3(BJ)": 0.7, "rev-vdW-DF2": 0.57, "RPBE": -0.39, "ωB97M-V": 0.79}, "agreement": "The slab's 4 methods with dispersion agree on the sign, and span 0.22 eV, or 28% of r²SCAN+rVV10's value. RPBE, without dispersion, has the opposite sign to r²SCAN+rVV10.", "zero_point_term_to_add_eV": {"r²SCAN+rVV10": -0.03}}, {"quantity": "energy of the deepest bound state that a separate search found", "definition": "From the reactants apart. The potential proposed it, and DFT relaxed it. The way into it wasn't calculated. In it the exchange is done, and the molecule that is to leave is still adsorbed. It has the bonds Al18–Cl196 2.15, Al31–F178 1.85, F178–Ge193 1.81, Ge193–Cl194 2.08, Ge193–Cl195 2.08 and Ge193–Cl197 2.08 Å.", "eV": {"r²SCAN+rVV10": -1.05, "HSE06-D3(BJ)": -0.95, "rev-vdW-DF2": -0.76, "RPBE": 0.17, "ωB97M-V": -1.05}, "agreement": "The slab's 4 methods with dispersion agree on the sign, and span 0.29 eV, or 28% of r²SCAN+rVV10's value. RPBE, without dispersion, has the opposite sign to r²SCAN+rVV10."}, {"quantity": "rise from that state", "definition": "The energy of the leaving gas and the surface after the step, less that state's. It is the leaving molecule's desorption (with any later settling of the surface), after the exchange, from the most strongly bound state that a separate search found. It matters only if the molecule reaches that state. The other values count from the path's own states.", "eV": {"r²SCAN+rVV10": 1.48, "HSE06-D3(BJ)": 1.38, "rev-vdW-DF2": 1.22, "RPBE": 0.34, "ωB97M-V": 1.46}, "agreement": "The slab's 4 methods with dispersion span 0.26 eV, or 18% of r²SCAN+rVV10's value."}], "rate_constants": {"about": "log₁₀ of rates in s⁻¹ over one saddle at one site, by harmonic transition-state theory. Each takes its method's energies, and r²SCAN+rVV10's quantum vibrations of the atoms that the zero-point terms cover, with those under 50 cm⁻¹ raised to that. The spread is that of the methods with dispersion. It isn't the whole error, since tunnelling, other paths, anharmonic motion and the other atoms' entropy are left out. None is given where a barrier is too low for the theory, or from a molecule that the method binds by under 3kT. They haven't been checked against measurements, and aren't rates of growth or etching.", "tables": [{"of": "From the gas over the saddle. It's for a free site and an ideal gas at 1 Torr, and holds while adsorbed molecules mostly desorb again. None is given where they would mostly fill the site. The products lie above this saddle, so the whole step can be far slower.", "rates": [{"celsius": 150, "log10_per_second": {"r²SCAN+rVV10": 2.6, "HSE06-D3(BJ)": 1.3, "rev-vdW-DF2": 0.2, "RPBE": -11.6, "ωB97M-V": 1.8}, "spread_in_decades": 2.4}, {"celsius": 250, "log10_per_second": {"r²SCAN+rVV10": 2.1, "HSE06-D3(BJ)": 1.1, "rev-vdW-DF2": 0.2, "RPBE": -9.3, "ωB97M-V": 1.5}, "spread_in_decades": 1.9}, {"celsius": 350, "log10_per_second": {"r²SCAN+rVV10": 1.9, "HSE06-D3(BJ)": 1.0, "rev-vdW-DF2": 0.3, "RPBE": -7.8, "ωB97M-V": 1.3}, "spread_in_decades": 1.6}]}, {"of": "From the path's start over the saddle. The molecule can desorb instead, so this doesn't rank gases by how readily they react. The products lie above this saddle, so the whole step can be far slower.", "rates": [{"celsius": 150, "log10_per_second": {"r²SCAN+rVV10": 6.4, "HSE06-D3(BJ)": 5.9, "rev-vdW-DF2": 6.2, "RPBE": null, "ωB97M-V": 5.8}, "spread_in_decades": 0.6}, {"celsius": 250, "log10_per_second": {"r²SCAN+rVV10": 7.4, "HSE06-D3(BJ)": 7.1, "rev-vdW-DF2": 7.3, "RPBE": null, "ωB97M-V": 7.0}, "spread_in_decades": 0.4}, {"celsius": 350, "log10_per_second": {"r²SCAN+rVV10": 8.1, "HSE06-D3(BJ)": 7.8, "rev-vdW-DF2": 8.0, "RPBE": null, "ωB97M-V": 7.8}, "spread_in_decades": 0.3}]}, {"of": "Backwards from the path's end over the saddle. The molecule can desorb instead, so this doesn't rank gases by how readily they react.", "rates": [{"celsius": 150, "log10_per_second": {"r²SCAN+rVV10": 10.8, "HSE06-D3(BJ)": 10.6, "rev-vdW-DF2": 11.6, "RPBE": null, "ωB97M-V": 9.9}, "spread_in_decades": 1.7}, {"celsius": 250, "log10_per_second": {"r²SCAN+rVV10": 11.1, "HSE06-D3(BJ)": 10.9, "rev-vdW-DF2": 11.7, "RPBE": null, "ωB97M-V": 10.3}, "spread_in_decades": 1.4}, {"celsius": 350, "log10_per_second": {"r²SCAN+rVV10": 11.2, "HSE06-D3(BJ)": 11.1, "rev-vdW-DF2": 11.8, "RPBE": null, "ωB97M-V": 10.6}, "spread_in_decades": 1.2}]}]}, "notes": ["Once the gas had left, the ligand moved to another atom, from Al16 to Al18."], "states": {"about": "All of these are r²SCAN+rVV10's, unless a key names another method. An atom's number is its place in the cell, and a bonded neighbour is any atom within about 1.3 times the sum of the covalent radii, which at a saddle can be a mere contact. Energies count from the surface before the step, with any arriving gas far away. An imaginary wavenumber is from DFT's curvature along a direction that the optimiser's model gave, so its size is a lower limit. A slab's gap and edges are those of the whole thin slab at its k-points, surface states and underside included, so they aren't the material's own. Where a molecule has no bound empty level, its LUMO is a state of its box. The dipole is the whole cell's, and is positive where its positive end is on top.", "in_order": [{"state": "the surface before the step", "is": "a minimum", "lengths_Å": {"F178–Al18": 1.66}, "bonded_neighbours_Å": {"Al16": "F102 1.73, F103 1.75, F101 1.76, F100 1.76, F104 1.76", "Al18": "F178 1.66, F65 1.84, F117 1.84, F105 1.85, F104 1.86, F61 1.90", "F178": "Al18 1.66"}, "bader_charges_e": {"Al16": 2.66, "Al18": 2.66, "F178": -0.87}, "gap_eV": {"r²SCAN+rVV10": 6.76, "HSE06-D3(BJ)": 8.2}, "band_edges_from_the_vacuum_eV": {"r²SCAN+rVV10": {"highest_filled": -10.18, "lowest_empty": -3.42}, "HSE06-D3(BJ)": {"highest_filled": -11.37, "lowest_empty": -3.17}}, "dipole_e_Å": 0.0}, {"state": "the arriving gas", "is": "a molecule of GeCl₄", "lengths_Å": {"Ge193–Cl196": 2.11}, "bonded_neighbours_Å": {"Ge193": "Cl197 2.11, Cl195 2.11, Cl196 2.11, Cl194 2.11", "Cl196": "Ge193 2.11"}, "bader_charges_e": {"Ge193": 1.98, "Cl196": -0.49}, "homo_lumo_gap_eV": {"r²SCAN+rVV10": 5.29, "HSE06-D3(BJ)": 6.33}}, {"state": "the path's start", "is": "a minimum", "energy_eV": -0.73, "lengths_Å": {"Cl196–Al16": 2.53, "Ge193–F178": 2.75, "Ge193–Cl196": 2.21, "F178–Al18": 1.68}, "bonded_neighbours_Å": {"Al16": "F103 1.77, F101 1.77, F100 1.78, F104 1.78, F102 1.79, Cl196 2.53", "Al18": "F178 1.68, F104 1.82, F117 1.83, F65 1.83, F105 1.85, F61 1.88", "F178": "Al18 1.68", "Ge193": "Cl195 2.10, Cl194 2.10, Cl197 2.11, Cl196 2.21", "Cl196": "Ge193 2.21, Al16 2.53"}, "bader_charges_e": {"Al16": 2.65, "Al18": 2.66, "F178": -0.88, "Ge193": 1.99, "Cl196": -0.55, "sum over the atoms from the gas": 0.06}, "gap_eV": {"r²SCAN+rVV10": 4.65, "HSE06-D3(BJ)": 5.72}, "dipole_e_Å": 0.49}, {"state": "the saddle", "is": "a saddle", "energy_eV": -0.26, "lengths_Å": {"Cl196–Al16": 2.31, "Ge193–F178": 1.94, "Ge193–Cl196": 2.52, "F178–Al18": 1.77}, "angles_deg": {"Ge193–Cl196–Al16": 124, "Cl196–Ge193–F178": 77, "Al18–F178–Ge193": 170}, "imaginary_wavenumber_per_cm": 32, "bonded_neighbours_Å": {"Al16": "F101 1.78, F103 1.79, F100 1.80, F104 1.83, F102 1.84, Cl196 2.31", "Al18": "F178 1.77, F104 1.78, F65 1.82, F117 1.82, F61 1.83, F105 1.83", "F178": "Al18 1.77, Ge193 1.94", "Ge193": "F178 1.94, Cl194 2.10, Cl197 2.12, Cl195 2.15, Cl196 2.52", "Cl196": "Al16 2.31, Ge193 2.52"}, "bader_charges_e": {"Al16": 2.64, "Al18": 2.66, "F178": -0.83, "Ge193": 2.06, "Cl196": -0.67}, "gap_eV": {"r²SCAN+rVV10": 3.89, "HSE06-D3(BJ)": 4.93}, "dipole_e_Å": 0.41}, {"state": "the path's end", "is": "a minimum", "energy_eV": -0.37, "lengths_Å": {"Cl196–Al16": 2.18, "Ge193–F178": 1.82, "Ge193–Cl196": 3.45, "F178–Al18": 1.83}, "bonded_neighbours_Å": {"Al16": "F101 1.80, F103 1.81, F100 1.82, F104 1.87, F102 1.89, Cl196 2.18", "Al18": "F104 1.75, F65 1.81, F61 1.81, F117 1.82, F105 1.83, F178 1.83", "F178": "Ge193 1.82, Al18 1.83", "Ge193": "F178 1.82, Cl197 2.07, Cl194 2.08, Cl195 2.09", "Cl196": "Al16 2.18"}, "bader_charges_e": {"Al16": 2.63, "Al18": 2.67, "F178": -0.81, "Ge193": 2.11, "Cl196": -0.81}, "gap_eV": {"r²SCAN+rVV10": 3.24, "HSE06-D3(BJ)": 4.3}, "dipole_e_Å": 0.89}, {"state": "the surface after the step", "is": "a minimum", "lengths_Å": {"Cl196–Al16": 3.8}, "bonded_neighbours_Å": {"Al16": "F102 1.73, F103 1.75, F100 1.76, F101 1.76, F104 1.77", "Al18": "F65 1.83, F117 1.84, F105 1.84, F104 1.85, F61 1.91, Cl196 2.14", "Cl196": "Al18 2.14"}, "bader_charges_e": {"Al16": 2.66, "Al18": 2.63, "Cl196": -0.81}, "gap_eV": {"r²SCAN+rVV10": 5.26, "HSE06-D3(BJ)": 6.18}, "band_edges_from_the_vacuum_eV": {"r²SCAN+rVV10": {"highest_filled": -8.69, "lowest_empty": -3.43}, "HSE06-D3(BJ)": {"highest_filled": -9.36, "lowest_empty": -3.18}}, "dipole_e_Å": -0.01, "other_bonds_since_the_reactants": "Al18–Cl196 formed"}, {"state": "the leaving gas", "is": "a molecule of GeCl₃F", "lengths_Å": {"Ge193–F178": 1.71}, "bonded_neighbours_Å": {"F178": "Ge193 1.71", "Ge193": "F178 1.71, Cl195 2.10, Cl197 2.10, Cl194 2.10"}, "bader_charges_e": {"F178": -0.69, "Ge193": 2.17}, "homo_lumo_gap_eV": {"r²SCAN+rVV10": 5.62, "HSE06-D3(BJ)": 6.67}}]}, "structures": {"about": "Positions in Å of the reacting groups and the atoms that hold them, with the vacuum along +z. The minima and saddles are r²SCAN+rVV10's. The slab is periodic in its plane, so two bonded atoms may be printed a cell apart.", "the path's start": "Al16 10.94 3.84 14.68; Al18 10.84 0.37 14.88; F61 11.06 -0.03 13.06; F65 12.63 0.08 15.09; F100 12.69 4.09 14.44; F101 10.76 5.55 15.07; F102 10.56 4.14 12.96; F103 9.24 3.53 15.08; F104 11.20 2.09 14.40; F105 9.05 0.63 14.46; F117 10.52 -1.41 15.13; F178 10.58 0.75 16.49; Ge193 10.33 2.45 18.64; Cl194 8.38 1.90 18.10; Cl195 11.56 0.89 19.33; Cl196 11.48 3.58 17.13; Cl197 10.17 3.89 20.17", "the saddle": "Al16 10.96 3.82 14.77; Al18 10.86 0.36 14.80; F61 11.06 -0.07 13.04; F65 12.63 0.08 15.09; F100 12.71 4.08 14.40; F101 10.76 5.56 15.08; F102 10.59 4.11 13.00; F103 9.22 3.52 15.05; F104 11.18 2.05 14.36; F105 9.06 0.61 14.55; F117 10.53 -1.40 15.15; F178 10.64 0.75 16.51; Ge193 10.43 1.50 18.30; Cl194 8.52 2.38 18.26; Cl195 10.10 -0.54 18.89; Cl196 11.44 3.40 16.99; Cl197 11.84 2.07 19.77", "the path's end": "Al16 10.98 3.83 14.86; Al18 10.87 0.34 14.81; F61 11.04 -0.07 13.05; F65 12.63 0.06 15.09; F100 12.72 4.08 14.39; F101 10.73 5.60 15.04; F102 10.62 4.08 13.02; F103 9.21 3.51 15.01; F104 11.17 2.02 14.43; F105 9.06 0.59 14.68; F117 10.54 -1.42 15.14; F178 10.72 0.59 16.62; Ge193 9.93 0.64 18.26; Cl194 8.37 1.99 18.08; Cl195 9.25 -1.34 18.35; Cl196 11.38 3.49 16.98; Cl197 11.48 1.06 19.58", "the deeper bound state": "Al16 10.92 3.88 14.51; Al18 10.81 0.41 14.90; Al31 7.65 7.30 14.65; F61 11.08 0.00 13.06; F65 12.61 0.10 15.09; F100 12.66 4.09 14.43; F101 10.79 5.53 15.12; F102 10.51 4.21 12.87; F103 9.30 3.54 15.08; F104 11.21 2.14 14.37; F105 9.06 0.64 14.38; F117 10.51 -1.39 15.12; F178 8.11 6.95 16.41; Ge193 8.18 6.79 18.20; Cl194 8.73 8.71 18.81; Cl195 6.22 6.34 18.74; Cl196 10.43 0.98 16.94; Cl197 9.59 5.30 18.54"}, "notes_on_the_results": {"doubts": ["DFT also converged a saddle 0.38 eV lower, on a proposed path that it didn't follow. That may belong to only a part of the step or lead to a poorer product, or the barrier may be that much lower."]}, "run_times": ["search for a molecule's low forms with the learned potential OrbMol-v2, 2 runs (5 atoms): 9 to 12 s each on 8 vCPUs (AMD EPYC).", "search for the step's paths with the learned potential PET-MAD and D3(BJ) (197 atoms): 8,966 s on 16 vCPUs (AMD EPYC).", "r²SCAN+rVV10 relaxation, with the learned potential PET-MAD choosing the steps, 12 runs (192 to 197 atoms): 55 to 710 s each on 16 vCPUs (AMD EPYC, Intel Xeon).", "r²SCAN+rVV10 single point, with a search for lower electronic states, 15 runs (192 to 197 atoms): 77 to 376 s each on 16 vCPUs (AMD EPYC, Intel Xeon).", "r²SCAN+rVV10 relaxation of a molecule in the DFT code, with the learned potential PET-MAD choosing the steps, 3 runs (5 atoms): 16 to 40 s each on 8 vCPUs (AMD EPYC, Intel Xeon).", "r²SCAN+rVV10 single point of a molecule in the DFT code, with a search for lower electronic states, 5 runs (5 atoms): 28 to 55 s each on 8 vCPUs (AMD EPYC, Intel Xeon).", "r²SCAN+rVV10 search for saddles and their ends in the DFT code, with the learned potential PET-MAD choosing the steps (197 atoms): 5,266 s on 16 vCPUs (Intel Xeon).", "rev-vdW-DF2 single point of a molecule in the DFT code, with a search for lower electronic states, 4 runs (5 atoms): 21 to 37 s each on 8 vCPUs (AMD EPYC, Intel Xeon).", "RPBE single point of a molecule in the DFT code, with a search for lower electronic states, 4 runs (5 atoms): 11 to 23 s each on 8 vCPUs (AMD EPYC, Intel Xeon).", "HSE06-D3(BJ) single point of a molecule in the DFT code, with a search for lower electronic states, 2 runs (5 atoms): 38 to 46 s each on 8 vCPUs (AMD EPYC, Intel Xeon).", "ωB97M-V single point of a molecule in the DFT code, with a search for lower electronic states, 2 runs (5 atoms): 128 to 157 s each on 8 vCPUs (AMD EPYC, Intel Xeon).", "rev-vdW-DF2 single point, with a search for lower electronic states, 3 runs (192 to 197 atoms): 57 to 104 s each on 16 vCPUs (AMD EPYC, Intel Xeon).", "RPBE single point, with a search for lower electronic states, 3 runs (192 to 197 atoms): 40 to 96 s each on 16 vCPUs (AMD EPYC, Intel Xeon).", "HSE06-D3(BJ) single point, with a search for lower electronic states, 2 runs (192 atoms): 16 to 17 s each on one H200.", "ωB97M-V single point, with a search for lower electronic states, 2 runs (192 atoms): 45 s each on one H200.", "rev-vdW-DF2 single points on 4 structures in the DFT code, with a search for lower electronic states (197 atoms): 544 s on 16 vCPUs (Intel Xeon).", "RPBE single points on 4 structures in the DFT code, with a search for lower electronic states (197 atoms): 246 s on 16 vCPUs (AMD EPYC).", "HSE06-D3(BJ) single points on 4 structures in the DFT code, with a search for lower electronic states (197 atoms): 91 s on one H100.", "ωB97M-V single points on 4 structures in the DFT code, with a search for lower electronic states (197 atoms): 194 s on one H100.", "r²SCAN+rVV10 force constants by finite differences in the DFT code, 5 runs (192 to 197 atoms): 1,099 to 3,226 s each on 16 vCPUs (AMD EPYC, Intel Xeon).", "r²SCAN+rVV10 force constants by finite differences in the DFT code, 2 runs (5 atoms): 102 to 196 s each on 8 vCPUs (AMD EPYC, Intel Xeon).", "search for bound states with the learned potential PET-MAD and D3(BJ) (197 atoms): 554 s on 16 vCPUs (AMD EPYC).", "HSE06-D3(BJ) single point, with a search for lower electronic states (197 atoms): 26 s on one H100.", "ωB97M-V single point, with a search for lower electronic states (197 atoms): 53 s on one H100.", "search for low forms with the learned potential PET-MAD and D3(BJ) (192 atoms): 3,221 s on 16 vCPUs (AMD EPYC).", "r²SCAN+rVV10 relaxation of a molecule in the DFT code, with the learned potential OrbMol-v2 choosing the steps, 2 runs (5 atoms): 15 to 29 s each on 16 vCPUs (AMD EPYC).", "HSE06-D3(BJ) single point of a molecule in the DFT code, with a search for lower electronic states, 2 runs (5 atoms): 8 to 9 s each on one H200.", "ωB97M-V single point of a molecule in the DFT code, with a search for lower electronic states, 2 runs (5 atoms): 12 to 21 s each on one H200."]}